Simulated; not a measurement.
{"compound": "Sn(S2CNEt2)2(Me)2", "formula": "C12H26N2S4Sn", "g_per_mol": 445.3, "ligands_with_charges_guessed_from_their_bond_lengths": {"S2CNEt2": "CCN(CC)C(=S)[S-], bound by 1 S", "Me": "[CH3-], bound by 1 C"}, "crystal": "The start is a measured structure (at 293 K, Mohamed et al., 2003, doi:10.1107/S1600536803006056; COD 2202074). As it's used here, it's in C2/c and is made of molecules, with 6 C12H26N2S4Sn in a primitive cell.", "method": "Plane-wave PAW DFT in VASP 6.6.1, at 520 eV, without spin–orbit coupling. rev-vdW-DF2 relaxed the crystal, with its cell and in its starting symmetry unless a mode at Γ proved clearly unstable, and the free molecule. r²SCAN-D4, r²SCAN+rVV10 and, in all but the dearest crystals, PBE0-D4 are single points on those structures. The compound is taken to stay this crystal and to evaporate whole: melting, other crystal forms, the loss of a ligand and decomposition weren't calculated, so a value doesn't show that it can be sublimed. Each molecule is in a cube that keeps it over 9 Å from its images, with a dipole correction. The crystal's k-mesh is 2×1×1 for its energies, in a primitive cell of 12.2×15.0×17.2 Å, and repeats over at least 10.5 Å for its relaxation. PBE0's exact exchange is cut off at 7 Å in both phases. No larger or smaller molecule was tried in the vapour. Every method shares rev-vdW-DF2's harmonic vibrations. The crystal has no thermal expansion or disorder, which overstates the entropy of sublimation and the pressure. The gas is ideal, with one conformer and any mirror image. Above its melting point the real pressure is the liquid's, which is lower. The vibrations come from finite differences, of 0.015 Å in the gas and 0.015 Å in the crystal, in a cell of 270 atoms at one k-point, with Phonopy and no dipole–dipole correction. Imaginary modes count as real, and none as under 8 cm⁻¹. By our own approximation, each group that can turn has a weak further spring, so that its entropy tends to a free rotor's and doesn't grow without limit.", "known_errors": ["In a check against measurements, rev-vdW-DF2 met our marks for enthalpies and temperatures, but missed our mark for changes between like compounds. They're mostly halides, carbonyls, cyclopentadienyls and β-diketonates, with no amide or alkoxide. Some vibrations, single points and gases' shapes were redone after its first scores.", "On 69 measured crystals the enthalpy's mean error was 13% in rev-vdW-DF2, 13% in r²SCAN-D4, 19% in r²SCAN+rVV10 and 11% in PBE0-D4, with biases of +8%, +3%, +17% and +3%. Part of that is the measurements', as two of one compound differ by 13% on average, in the 39 that have several. In rev-vdW-DF2 the change between 92 like pairs was off by 14 kJ/mol (81% of its mean size), with the right sign in 40 of the 53 changes of 10 kJ/mol or more.", "On 29, the kelvins at which a measured pressure is reached were off by 8%, 12%, 8% and 12%, in that order of methods, and the pressures by a mean 1.0, 1.6, 1.0 and 1.7 powers of ten. For the 16 metal-organics, hypothetical packings included, log10 of the calculated pressure over the measured one averaged +1.2, +1.9, +0.1 and +2.4, and 9 M(acac)3's entropies of sublimation were 12 to 20% too high, which r²SCAN+rVV10's high enthalpies offset.", "Hypothetical packings were off by 24% in 25 enthalpies and 15% in 6 temperatures, in rev-vdW-DF2. The worst temperature, ZrBr4's, was off by -44%.", "A second DFT program, our DFT code, repeated 44 early crystals' static energies on the same structures. It differed by a mean 1.5% in r²SCAN+rVV10, but was always lower in rev-vdW-DF2: by 4 to 7% for compounds with carbon, and by up to 18% for halides.", "In small crystals, 680 eV (six tested) or finer grids (five) moved the static energies by 0.6% at most. Another 3 Å on the least vacuum and the mesh's least repeat (eleven) moved them by up to 0.3%, or 2% in SbI3. A larger cell for the vibrations moved six crystals' entropies by up to 1.6%, and their lowest optical modes by up to 7%, but in 39 whose first cell had forces of over 0.04 eV/Å it moved the entropy by up to 6%, and in 17 of those a low mode by 10 to 58%. ", "For a random 30 early molecules of over 35 atoms, a longer search of the gas's shapes, from another seed, gained at most 0.6 kJ/mol (0.3% of the static energy). "], "spin": {"net_unpaired_electrons": "0", "about": "No other spin of the crystal's own molecule was calculated."}, "sublimation": [{"change": "Sn(S2CNEt2)2(Me)2, crystal → Sn(S2CNEt2)2(Me)2, gas", "static_energy_kJ_per_mol": {"rev-vdW-DF2": 150.3, "r²SCAN-D4": 131.1, "r²SCAN+rVV10": 148.6, "PBE0-D4": 132.9, "range": "19.2 kJ/mol, 14% of their mean size"}, "enthalpy_at_298_K_kJ_per_mol": {"rev-vdW-DF2": 146.7, "r²SCAN-D4": 127.5, "r²SCAN+rVV10": 145.0, "PBE0-D4": 129.3, "range": "19.2 kJ/mol, 14% of their mean size"}, "entropy_at_298_K_and_1_bar_J_per_mol_K": 253, "zero_point_change_kJ_per_mol": -3.0}], "vapour_pressure_over_the_crystal": {"°C": [25, 150, 200, 250], "log10_Pa": {"r²SCAN-D4": [-4.1, 2.4, 4.1, 5.4], "r²SCAN+rVV10": [-7.2, 0.3, 2.1, 3.6], "PBE0-D4": [-4.4, 2.2, 3.9, 5.2]}, "K_at_which_it_is_133_Pa_(1_Torr)": {"rev-vdW-DF2": 478, "r²SCAN-D4": 415, "r²SCAN+rVV10": 473, "PBE0-D4": 421, "range": "63 K, 14% of their mean size"}}, "parts_of_the_first_static_energy_kJ_per_mol": {"parting_the_rigid_molecules_in_rev-vdW-DF2": 165.3, "their_relaxing_in_the_gas_in_rev-vdW-DF2": -15.0, "the_D4_term_of_r²SCAN-D4": 87.5, "the_D4_term_of_PBE0-D4": 148.9}, "in_rev-vdW-DF2": {"mean_bonds_Å": {"measured": {"Sn–S": 2.527, "Sn–C": 2.114}, "relaxed_crystal": {"Sn–S": 2.581, "Sn–C": 2.152}, "gas": {"Sn–S": 2.568, "Sn–C": 2.152}}, "crystal": {"density_g_per_cm3": 1.574, "short_contacts_between_molecules_Å": {"S···H": 2.72, "S···S": 3.5, "C···H": 2.75, "Sn···S": 4.1}, "lowest_optical_modes_at_Γ_cm-1": "11 15 17 21 23 26 27 29 29 30 33 34", "space_group": "C2/c", "hall_symbol": "-C 2yc", "cell_Å_and_degrees": [27.447, 12.23, 17.197, 90.0, 102.427, 90.0], "fractional_sites": "Sn 0.6618 0.5474 0.9022; Sn 0.0000 0.5977 0.2500; S 0.7694 0.6115 0.9116; S 0.5568 0.6029 0.8729; S 0.7271 0.3942 0.9409; S 0.6029 0.3822 0.8979; S 0.8947 0.6648 0.2028; S 0.9367 0.4389 0.2185; N 0.8211 0.4241 0.9294; N 0.5049 0.4157 0.8552; N 0.8402 0.4827 0.1652; C 0.7773 0.4749 0.9269; C 0.5498 0.4645 0.8735; C 0.8208 0.2314 0.8800; C 0.8995 0.5243 0.9863; C 0.9972 0.7443 0.9331; C 0.9433 0.0225 0.9128; C 0.8296 0.3083 0.9514; C 0.8643 0.4820 0.9114; C 0.9994 0.7958 0.8531; C 0.9588 0.9813 0.8378; C 0.6672 0.6350 0.0122; C 0.6589 0.5708 0.7772; C 0.8855 0.5271 0.1930; C 0.7694 0.5743 0.2092; C 0.8302 0.3047 0.2350; C 0.7956 0.5519 0.1410; C 0.8328 0.3634 0.1576; C 0.9921 0.6468 0.3668; H 0.8456 0.2509 0.8393; H 0.7818 0.2361 0.8466; H 0.8283 0.1467 0.9010; H 0.9318 0.5645 0.9702; H 0.9136 0.4579 0.0285; H 0.8804 0.5846 0.0171; H 0.9948 0.6547 0.9258; H 0.9646 0.7724 0.9554; H 0.5311 0.2631 0.9783; H 0.9089 0.0713 0.8962; H 0.9365 0.9548 0.9512; H 0.9726 0.0751 0.9475; H 0.8051 0.2860 0.9918; H 0.8684 0.3012 0.9855; H 0.8501 0.5498 0.8710; H 0.8834 0.4239 0.8789; H 0.5311 0.2612 0.8314; H 0.9652 0.7769 0.8085; H 0.9296 0.9291 0.8022; H 0.9650 0.0506 0.8000; H 0.6468 0.5876 0.0491; H 0.6502 0.7159 0.9986; H 0.7068 0.6431 0.0405; H 0.6689 0.4922 0.7538; H 0.6860 0.6341 0.7708; H 0.6209 0.5955 0.7488; H 0.7373 0.6292 0.1885; H 0.7950 0.6146 0.2588; H 0.7556 0.4985 0.2315; H 0.8235 0.2171 0.2219; H 0.7997 0.3359 0.2613; H 0.8655 0.3129 0.2794; H 0.8073 0.6290 0.1175; H 0.7705 0.5090 0.0917; H 0.7978 0.3507 0.1133; H 0.8634 0.3289 0.1330; H 0.9673 0.5865 0.3855; H 0.9758 0.7289 0.3631; H 0.5292 0.1464 0.4063"}, "gas": {"Sn(S2CNEt2)2(Me)2": {"search": "The learned potential OrbMol-v2 relaxed 48 shaken starts, with any groups turned, and no other isomer tried. DFT relaxed the shape that it has in the crystal's start, and the potential's lowest. The second ended lower, by 3.8 kJ/mol.", "ligand_atoms_at_bonding_distance": "Sn has 2 C and 2 S", "dipole_D": 2.63, "symmetry_within_0.3_Å": {"symmetry_number": 2, "is_chiral": true}, "lowest_modes_cm-1": "16 24 28 39 58 72 75 83 87 87 102 104", "structure_Å": "Sn 0.467 -0.448 -0.015; S -0.379 -2.567 -1.843; S 2.610 0.426 1.770; S -1.830 -0.059 -1.095; S 0.022 1.795 1.154; N -2.791 -1.892 -2.768; N 1.869 2.777 2.798; C -1.744 -1.564 -1.980; C 1.558 1.742 1.986; C -3.869 -0.032 -4.022; C -3.388 -4.303 -2.800; C 0.010 3.735 4.147; C 4.254 3.473 2.772; C -3.987 -1.049 -2.888; C -2.794 -3.124 -3.566; C 0.982 3.932 2.986; C 3.126 2.805 3.555; C 0.062 -1.905 1.516; C 1.854 0.067 -1.579; H -3.706 -0.531 -4.989; H -3.030 0.653 -3.835; H -4.793 0.562 -4.096; H -3.396 -5.202 -3.435; H -4.424 -4.097 -2.489; H -2.787 -4.515 -1.905; H -0.646 2.875 3.954; H -0.618 4.630 4.272; H 0.548 3.561 5.092; H 4.459 2.910 1.851; H 3.995 4.509 2.502; H 5.173 3.498 3.377; H -4.152 -0.540 -1.928; H -4.843 -1.723 -3.056; H -1.757 -3.340 -3.860; H -3.373 -2.917 -4.480; H 0.435 4.106 2.048; H 1.626 4.809 3.160; H 3.394 1.769 3.807; H 2.927 3.345 4.495; H 0.069 -1.384 2.481; H 0.850 -2.669 1.488; H -0.914 -2.354 1.299; H 1.301 0.069 -2.525; H 2.650 -0.689 -1.602; H 2.269 1.054 -1.343"}}}, "run_times": ["r²SCAN single point on a molecule, to choose its spin, in VASP (45 atoms): 76 s on 16 vCPUs (AMD EPYC).", "rev-vdW-DF2 relaxation of a crystal and its cell in VASP (270 atoms): 2,080 s on 32 vCPUs (AMD EPYC).", "rev-vdW-DF2 force constants of a crystal by finite differences in VASP, 21 runs (270 atoms): 1,919 to 3,511 s each on 32 vCPUs (AMD EPYC, Intel Xeon).", "phonons and free energies from the force constants, in Phonopy (270 atoms): 16 s on 4 vCPUs (AMD EPYC).", "single points on a crystal, up to r²SCAN+rVV10, in VASP (270 atoms): 1,281 s on 32 vCPUs (Intel Xeon).", "single points on a crystal, up to PBE0, in VASP (270 atoms): 4,506 s on 32 vCPUs (Intel Xeon).", "rev-vdW-DF2 single point on a molecule in its crystal's shape, in VASP, 2 runs (45 atoms): 143 to 184 s each on 16 vCPUs (AMD EPYC).", "a search of a molecule's shapes, with the learned potential OrbMol-v2 (45 atoms): 154 s on 8 vCPUs (AMD EPYC).", "rev-vdW-DF2 relaxation of a molecule in VASP, 2 runs (45 atoms): 513 to 893 s each on 16 vCPUs (Intel Xeon).", "rev-vdW-DF2 force constants of a molecule by finite differences in VASP, 4 runs (45 atoms): 2,801 to 3,507 s each on 16 vCPUs (AMD EPYC).", "single points on a molecule, up to r²SCAN+rVV10, in VASP (45 atoms): 408 s on 16 vCPUs (Intel Xeon).", "single points on a molecule, up to PBE0, in VASP (45 atoms): 1,170 s on 16 vCPUs (AMD EPYC)."]}